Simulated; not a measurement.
{"formula": "MoCo5", "space_group": "P-62m", "property": "magnetocrystalline anisotropy and orbital moments", "method": {"name": "r²SCAN with spin–orbit coupling, in the projected form, by second variation, summed by tetrahedra, without the spins' canting", "program": "dft", "known_error": "On 20 ferromagnetic metals in our tests, given their measured structures and orders, it had the measured easy direction for 16 and the anisotropy constant within a factor of two for 10, but another order can reverse its sign. r²SCAN has no unique form for spins that can tilt. On 60 random magnets with small cells, in the DFT code but with smearing, older PAW data and coarser k-meshes, the spin–orbit part in its multicollinear form, which we trust less, differed from the projected form's by a median of 21%, and had the other sign for 6."}, "notes": ["The anisotropy field is 2K/M, the magnetic hardness is √(K/μ₀M²), and the bound on the energy product is for a coercivity as large as that field.", "The anisotropy is for 0 K, and includes the dipolar energy. We haven't tested the orbital moments against measurements.", "An element's sites are numbered as they come in the structure.", "The remaining notes are on the crystal's structure and ground state.", "r²SCAN puts the magnetic metals Cr, Fe and Co too low in energy beside many of their compounds, so one that has been made can seem unstable, most of all where that element is among its competing phases.", "r²SCAN can give a metal moments that are too large, or that the real one lacks, and can choose the wrong order."], "structure": {"cell": {"a": 4.374, "c": 4.1}, "sites": [["Mo", "1a", 0, 0, 0], ["Co", "2c", "1/3", "2/3", 0], ["Co", "3g", 0.3498, 0, 0.5]], "relaxed_in": "r²SCAN", "starting_structure": "a calculated one from the Alexandria database"}, "values": {"anisotropy_constant_MJ_per_m3": 1.8, "anisotropy_energy_meV_per_magnetic_atom": 0.15, "easy_axis": "c", "direction_is_clear_of_the_k_point_error": true, "anisotropy_field_T": 4.0, "magnetic_hardness_parameter": 1.32, "bound_on_the_energy_product_kJ_per_m3": 259, "spin_magnetisation_T": 1.14, "orbital_moments_μB": {"spins along c": {"Mo": -0.009, "Co1": 0.069, "Co2": 0.087}, "spins along a": {"Mo": 0.002, "Co1": 0.068, "Co2": 0.071}}}, "ground_state": {"method": "r²SCAN", "program": "dft", "energy_above_hull_meV_per_atom": 174, "magnetic_order": "ferromagnetic"}, "notes_on_the_results": {"notes": ["Spin–orbit coupling is added to the collinear state by second variation. In r²SCAN the spin moments within atomic spheres are Mo −0.44, Co1 1.42, Co2 1.64 μB. The magnetic atoms are taken to be those of Co1 and Co2.", "The easy axis is c. Spins at right angles to it, along a, cost 0.153 meV per magnetic atom more, so K = 1.80 MJ/m³, to within about 0.10 from the k-points and how they are summed.", "In meV per magnetic atom, the energy along a less that along c is made of +0.158 from spin–orbit coupling in second variation with smearing, −0.005 from removing the smearing and −0.001 from the dipolar fields between the atoms (without a sample's shape). Half the change in each element's spin–orbit energy is Mo −0.024, Co +0.180. That splits what two elements cause together equally between them, and would add up to the first part if second order were exact.", "Orbital moments are means over a site's atoms, projected on orthogonalised (Löwdin) atomic orbitals, in second variation, and positive where parallel to the atom's spin.", "The dipolar part is summed over the spin density of the run without spin–orbit coupling. It leaves out each atom's field on itself, taking an atom to be all the points that lie nearest to it.", "In its projected form, r²SCAN sees the spin density only along the direction that is being tested, so a tilt of the spins away from that direction has no exchange field. Symmetry lets the spins cant when they lie along some of these directions. The projected form leaves out the energy of that canting, which can exceed the whole anisotropy, and reverse its sign.", "The finest k-mesh has 5,832 points. The directions' energies are summed on it by tetrahedra, which have no smearing but converge more slowly with the k-mesh. The density, the spin and orbital moments and the elements' shares have a Gaussian smearing of 0.1 eV. The PAW data and the cutoff, of 561 eV, are the defaults of the DFT code."]}, "run_times": {"this_property": ["r²SCAN single point (6 atoms, 9×9×9 k-mesh, spin-polarised): 19 s on 4 vCPUs (Intel Xeon).", "NumPy and SciPy, dipolar sum over the spin density: 3 s on 4 vCPUs (Intel Xeon).", "r²SCAN single point with force-theorem magnetic anisotropy, continued from the converged state (6 atoms, 9×9×9 k-mesh, 18×18×18 k-mesh for the non-self-consistent bands, spin-polarised): 2.5 min on 4 vCPUs (Intel Xeon).", "Together these used 12 vCPU-minutes."]}}